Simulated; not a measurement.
{"formula": "Cu3Ge", "space_group": "Pm-3m", "property": "plasma frequency and Fermi velocity", "method": {"name": "r²SCAN", "program": "The DFT code and BoltzTraP2 26.3.1", "known_error": "In our tests on 28 metals, its plasma frequencies missed the measured ones by 13% in the median and were mostly too high, most of all in the magnets Fe and FeSn, at 1.7 and 2.6 times the measured."}, "notes": ["BoltzTraP2 interpolated the bands from 168 irreducible k-points. The sums over the Fermi surface are at 300 K, without spin–orbit coupling. The plasma frequency is Drude's, unscreened. All electrons are taken to have one mean free path λ, which isn't calculated. Correlations that make electrons heavier are left out."], "structure": {"cell": {"a": 3.673}, "sites": [["Cu", "3c", 0, 0.5, 0.5], ["Ge", "1a", 0, 0, 0]], "relaxed_in": "r²SCAN", "starting_structure": "a calculated one from the Open Quantum Materials Database"}, "values": {"plasma_frequency_eV": 8.53, "rms_fermi_velocity_1e5_m_per_s": 10.8, "resistivity_times_mean_free_path_1e-16_ohm_m2": 7.37}, "ground_state": {"method": "r²SCAN", "program": "dft", "energy_above_hull_meV_per_atom": 34, "magnetic_order": "none"}, "notes_on_the_results": {"notes": ["On their own k-mesh, these sums have 0.30 states per eV and atom at the Fermi level.", "The remaining notes are on the crystal's structure and ground state.", "Another structure of this formula, one from the Materials Project in space group Pmmn, lies 19 meV per atom below the crystal."]}, "run_times": {"this_property": ["r²SCAN single point with band energies, 3 runs (4 atoms, 864 k-points): from 6 s (bands at 70 k-points) to 11 s (bands at 320 k-points) on 4 vCPUs (AMD EPYC), summing to 24 s.", "BoltzTraP2, band interpolation and Boltzmann transport, 2 runs (4 atoms, 3 bands): 13 s (70 irreducible k-points) and 15 s (168 irreducible k-points) on 4 vCPUs (AMD EPYC).", "Together these used 3.5 vCPU-minutes."]}}